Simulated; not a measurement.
{"formula": "Mn5SnO8", "space_group": "P1", "property": "orbital make-up of the electronic states", "method": {"name": "r²SCAN+U (U = 1.7 eV on Mn), with Löwdin's projections of the states", "program": "our DFT code", "known_error": "In our tests on eleven compounds of Cr to Ni, VASP's U, which acts on other orbitals than our DFT code's, gave the d states 1 to 9 points more of the valence edge, in one made the lowest empty state another band's, and moved the d states' centre up by up to 0.4 eV and the anion's p down by up to 0.6 in the five where those were compared, while another choice of orbitals often changes a share by 10 to 60% of itself."}, "notes": ["Our DFT code projects the states on free atoms' orbitals, made orthogonal by Löwdin's method, and our own script averages over energy, so counts and shares are approximate.", "A shell's centre is the mean energy of the middle 80% of its filled states, over all its element's atoms, and its marks are the means around their 10% and 90% points. Its count includes its share of the bonds, so a formally empty shell has one too.", "What a shell has below the lowest energy that is counted, as in the 2s bands of N, O and F, is left out, so its count can be short.", "Energies are from the valence-band top, and states are counted down to −12 eV, or −17 for Sn 5s. A shell may have gaps between its marks, so its centre is a mean and needn't be a level. Weight in a distant band can pull a mark far out, and the centre too.", "The U lowers the filled states of the shell that it acts on and raises the empty ones, so these figures depend on its size.", "The shares of the highest filled and the lowest empty state are means over any states that are degenerate with them. Those within 0.3 eV can differ, since a flatter band nearby can outweigh that state.", "The rest of the states lies in shells that aren't named, such as most elements' outer s, or in no orbital, as between the atoms. At the lowest empty state it is so large that the named shells are a poor description. Most metals' empty p shells aren't projected on, so their neighbours' counts and shares take in part of that weight.", "These states are calculated without spin–orbit coupling, which would split Sn 5p.", "The remaining notes are on the crystal's structure and ground state.", "In our tests on oxides, the gap in r²SCAN with a U missed measured ones by 0.5 eV on average, and was about as often too wide as too narrow.", "r²SCAN+U can choose the wrong magnetic order, or give one to a crystal that really has none."], "caution": "The crystal's structure or ground state is in some doubt; see the notes after the results.", "values": {"filled_shells": {"Mn 3d": {"electrons_per_atom": 5.1, "centre_eV": -3.51, "lower_mark_eV": -6.2, "upper_mark_eV": -1.0}, "Sn 5s": {"electrons_per_atom": 0.7, "centre_eV": -8.33, "lower_mark_eV": -9.2, "upper_mark_eV": -3.7}, "Sn 5p": {"electrons_per_atom": 1.0, "centre_eV": -5.92, "lower_mark_eV": -7.2, "upper_mark_eV": -3.0}, "O 2p": {"electrons_per_atom": 5.1, "centre_eV": -4.5, "lower_mark_eV": -6.6, "upper_mark_eV": -1.9}}, "shares_within_0.3_eV_of_the_valence_band_top_percent": {"Mn 3d": 52, "O 2p": 43, "Sn 5p": 1, "the rest": 3}, "shares_within_0.3_eV_of_the_conduction_band_bottom_percent": {"Mn 3d": 45, "O 2p": 36, "Sn 5s": 8, "Sn 5p": 1, "the rest": 10}, "shares_of_the_highest_filled_state_percent": {"Mn 3d": 50, "O 2p": 47, "the rest": 3}, "shares_of_the_lowest_empty_state_percent": {"Sn 5s": 33, "O 2p": 18, "Mn 3d": 8, "the rest": 41}}, "structure": {"cell": {"a": 6.062, "b": 6.21, "c": 10.523, "alpha": 87.8, "beta": 73.56, "gamma": 61.61}, "sites": [["Mn", "1a", 0, 0, 0], ["Mn", "1a", -0.009, 0.2424, 0.2444], ["Mn", "1a", -0.0002, 0.9746, 0.5007], ["Mn", "1a", 0.0062, 0.73, 0.744], ["Mn", "1a", 0.0106, 0.4825, 0.4978], ["Mn", "1a", 0.3787, 0.5608, 0.185], ["Mn", "1a", 0.3899, 0.04, 0.6869], ["Mn", "1a", 0.4814, 0.0102, 0.0032], ["Mn", "1a", 0.49, 0.4858, 0.5015], ["Mn", "1a", 1.0005, 0.4852, 0.9984], ["Sn", "1a", 0.605, 0.9224, 0.3113], ["Sn", "1a", 0.6104, 0.4298, 0.8104], ["O", "1a", 0.2145, 0.6272, 0.8776], ["O", "1a", 0.2212, 0.3854, 0.1122], ["O", "1a", 0.2222, 0.129, 0.3794], ["O", "1a", 0.231, 0.8448, 0.6361], ["O", "1a", 0.2666, 0.1158, 0.8882], ["O", "1a", 0.2673, 0.6115, 0.3887], ["O", "1a", 0.2623, 0.8978, 0.1153], ["O", "1a", 0.2697, 0.3777, 0.617], ["O", "1a", 0.7285, 0.8795, 0.1116], ["O", "1a", 0.7322, 0.1058, 0.8809], ["O", "1a", 0.7313, 0.5971, 0.3835], ["O", "1a", 0.7377, 0.3582, 0.6137], ["O", "1a", 0.7541, 0.1038, 0.3722], ["O", "1a", 0.7836, 0.6009, 0.8686], ["O", "1a", 0.7785, 0.3685, 0.105], ["O", "1a", 0.7888, 0.8243, 0.6305]], "relaxed_in": "r²SCAN+U (U = 1.7 eV on Mn)", "starting_structure": "a calculated one from the Materials Project"}, "ground_state": {"method": "r²SCAN+U", "program": "our DFT code", "energy_above_hull_meV_per_atom": 85, "magnetic_order": "ferrimagnetic"}, "notes_on_the_results": {"notes": ["The remaining notes are on the crystal's structure and ground state.", "Another structure of this formula, one built by analogy in space group R-3m, lies 50 meV per atom below the crystal.", "Its opposed Mn moments are equal, as in an antiferromagnet, and it counts as ferrimagnetic only because no symmetry relates their sites.", "The electrons with a U may settle in several states, and this is the lowest that a search found in this cell."]}, "run_times": {"this_property": ["Our DFT code, r²SCAN+U single point with density of states (28 atoms, 108 k-points, 660-point k-mesh for the density of states, spin-polarised): 8.0 min on 16 vCPUs (AMD EPYC)."]}}